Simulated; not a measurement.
{"formula": "C10H13ClO2", "space_group": "P2_1", "property": "band gap", "method": {"name": "HSE06, without phonons or spin–orbit coupling, but for the values that name the coupling", "program": "dft", "known_error": "In our tests on crystals of molecules or rare-gas atoms, HSE06's gap was 2 to 4.6 eV narrower than our G₀W₀'s and 3.8 narrower than one measured band gap, though 0.3 above one edge of absorption."}, "notes": ["HSE06's band edges were sought on its k-mesh, at points where the ground state's bands lie at or near their edges, and where its own levels pointed to a narrower gap. So a place that symmetry doesn't fix is usually taken from those bands, and is only rough.", "Coordinates of k are in the reciprocal axes of the conventional cell."], "structure": {"cell": {"a": 5.906, "b": 8.678, "c": 9.475, "beta": 106.32}, "sites": [["C", "2a", 0.0179, 0, 0.3369], ["C", "2a", 0.0536, 0.0901, 0.0932], ["C", "2a", 0.111, 0.585, 0.2122], ["C", "2a", 0.1429, 0.089, 0.246], ["C", "2a", 0.168, 0.1694, 0.0055], ["C", "2a", 0.311, 0.8404, 0.7023], ["C", "2a", 0.3501, 0.1698, 0.311], ["C", "2a", 0.3628, 0.2905, 0.5342], ["C", "2a", 0.375, 0.2499, 0.0743], ["C", "2a", 0.469, 0.2526, 0.2266], ["H", "2a", -0.0838, 0.3816, 0.6479], ["H", "2a", 0.1075, 0.5274, 0.9563], ["H", "2a", 0.1706, 0.4933, 0.7183], ["H", "2a", 0.0833, 0.463, 0.1843], ["H", "2a", 0.1414, 0.6006, 0.3302], ["H", "2a", 0.0445, 1.0502, 0.4458], ["H", "2a", 0.1699, 0.2947, 0.5018], ["H", "2a", 0.1701, 0.8079, 0.7503], ["H", "2a", 0.2641, 0.6267, 0.18], ["H", "2a", 0.2542, 0.8171, 0.585], ["H", "2a", 0.3377, 0.9647, 0.7191], ["H", "2a", 0.4308, 0.4007, 0.5073], ["H", "2a", 0.427, 0.2696, 0.6522], ["O", "2a", 0.094, 0.1729, 0.8568], ["O", "2a", 0.4425, 0.1652, 0.4621], ["Cl", "2a", 0.5193, 0.3498, 0.9662]], "relaxed_in": "r²SCAN+rVV10", "starting_structure": "a measured one from the Crystallography Open Database"}, "values": {"band_gap_eV": 4.69, "gap_type": "indirect, but nearly direct", "valence_top_at": "zone-boundary point k = (0.5, 0, −0.5)", "conduction_bottom_at": "near k = (0.38, 0, −0.62)", "least_direct_gap_eV": 4.7, "least_direct_gap_at": "zone-boundary point k = (0.5, 0, 0)", "band_gap_with_spin_orbit_eV": 4.69}, "ground_state": {"method": "r²SCAN+rVV10", "program": "dft", "energy_above_hull_meV_per_atom": 197, "band_gap_eV": 3.88, "magnetic_order": "none"}, "notes_on_the_results": {"notes": ["At their nearest, the two edges' k-points lie 0.17 Å⁻¹ apart.", "Spin–orbit coupling doesn't change the gap in r²SCAN on this structure, and so is taken not to change HSE06's.", "The remaining notes are on the crystal's structure and ground state.", "Its volume ends 9% smaller than in the measured structure from which it began. The calculation leaves out thermal and zero-point expansion."]}, "run_times": {"this_property": ["HSE06 single point with band energies (52 atoms, 16 k-points, bands at 6 k-points): 33 s on 16 vCPUs (AMD EPYC).", "r²SCAN single point, 2 runs (52 atoms): 7 s (24 k-points) and 11 s (84 k-points) on 16 vCPUs (AMD EPYC).", "r²SCAN single point with band energies, 3 runs (52 atoms, 24 k-points): from 10 s (bands at 11 k-points) to 33 s (bands at 81 k-points) on 16 vCPUs (AMD EPYC), summing to 66 s.", "r²SCAN+SOC single point with band energies (52 atoms, 24 k-points, with a search for the band edges over many further k-points): 72 s on 16 vCPUs (AMD EPYC).", "Together these used 50 vCPU-minutes.", "Of these, the runs added for a study of the band edges with spin–orbit coupling (methods run: r²SCAN, r²SCAN+SOC) used 42 vCPU-minutes.", "A calculation may also rest on runs that weren't added for it."]}}